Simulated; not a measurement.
{"formula": "MgHfPdAu", "space_group": "F-43m", "property": "orbital make-up of the electronic states", "method": {"name": "r²SCAN, with Löwdin's projections of the states", "program": "our DFT code", "known_error": "In our tests on 61 crystals, our DFT code and VASP agreed within 0.05 eV on a centre and 1 point on a share nine times in ten, but another choice of orbitals often changes a share by 10 to 60% of itself, and typically moves a centre by 0.1 eV, or by 0.3 for an early metal's d and 0.7 for a metal's p."}, "notes": ["Our DFT code projects the states on free atoms' orbitals, made orthogonal by Löwdin's method, and our own script averages over energy, so counts and shares are approximate.", "A shell's centre is the mean energy of the middle 80% of its filled states, over all its element's atoms, and its marks are the means around their 10% and 90% points. Its count includes its share of the bonds, so a formally empty shell has one too.", "Energies are from the Fermi level, and states are counted down to −12 eV, or −17 for Hf 5d. A shell may have gaps between its marks, so its centre is a mean and needn't be a level. Weight in a distant band can pull a mark far out, and the centre too.", "Densities of states are of both spins, and are converged to about 5%, except beside narrow peaks and in dips. Those at the Fermi level are averaged over about 0.1 eV, so beside a steep edge they take in its tail.", "The rest of the states lies in shells that aren't named, such as most elements' outer s, or in no orbital, as between the atoms. Most metals' empty p shells aren't projected on, so their neighbours' counts and shares take in part of that weight.", "These states are calculated without spin–orbit coupling, which would split Au 5d and Hf 5d."], "values": {"filled_shells": {"Hf 5d": {"electrons_per_atom": 3.2, "centre_eV": -2.79, "lower_mark_eV": -6.0, "upper_mark_eV": -0.3}, "Pd 4d": {"electrons_per_atom": 9.4, "centre_eV": -3.49, "lower_mark_eV": -4.9, "upper_mark_eV": -2.3}, "Au 5d": {"electrons_per_atom": 9.6, "centre_eV": -5.6, "lower_mark_eV": -6.1, "upper_mark_eV": -4.1}}, "states_at_the_fermi_level_per_eV_per_atom": 0.5, "mean_states_per_eV_per_atom_in_ranges_from_the_fermi_level": {"−1.5 to 0 eV": 0.48, "−0.3 to 0 eV": 0.49, "0 to 0.3 eV": 0.55, "0 to 1.5 eV": 0.42}, "shares_at_the_fermi_level_percent": {"Hf 5d": 54, "Pd 4d": 12, "Au 5d": 6, "the rest": 28}, "states_at_the_fermi_level_per_eV_per_atom_of_its_element": {"Hf 5d": 1.09, "Pd 4d": 0.23, "Au 5d": 0.11}}, "structure": {"cell": {"a": 6.564}, "sites": [["Mg", "4a", 0, 0, 0], ["Hf", "4b", 0.5, 0.5, 0.5], ["Pd", "4c", 0.25, 0.25, 0.25], ["Au", "4d", 0.75, 0.75, 0.75]], "relaxed_in": "r²SCAN", "starting_structure": "a calculated one from the Alexandria database"}, "ground_state": {"method": "r²SCAN", "program": "our DFT code", "energy_above_hull_meV_per_atom": 23, "magnetic_order": "none"}, "notes_on_the_results": {"notes": ["Within 1.5 eV of the Fermi level the density of states, per eV and atom and averaged over about 0.1 eV, is highest (0.60) at +0.30 eV. Within 1.5 eV of the Fermi level it is lowest (0.27) at +0.95 eV."]}, "run_times": {"this_property": ["Our DFT code, r²SCAN single point with density of states (4 atoms, 9×9×9 k-mesh, 17×17×17 k-mesh for the density of states): 17 s on 4 vCPUs (AMD EPYC)."]}}